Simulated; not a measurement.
{"material": "amorphous Si₇₀H₁₆N₁₄ at 2.475 g/cm³", "family": "covalent amorphous films", "design": {"base": "Si", "second": "N", "second_percent": 14, "third": "H", "third_percent": 16, "fourth": null, "fourth_percent": 0, "packing": 104}, "nominal_atomic_percent": {"H": 16.0, "N": 14.0, "Si": 70.0}, "method": "One cell of this glass, which learned potentials quenched from the melt and DFT then relaxed. One cell's values scatter about the glass's. Springs hindered gas molecules from forming while it was hot, and where there is Si they also hinder any O from bonding to C or H. The density is an input. So fast a quench leaves far more dangling bonds than a real film has, and the composition may really crystallise or unmix. VASP then calculated the cells in r²SCAN+rVV10 at one k-point, without spin. A cell counts as relaxed if no force is over 0.15 eV/Å. A learned potential proposes how the ions follow a strain or a field, and directions in which it slides are pinned. That can leave one cell's modulus a fifth too high. The moduli are Voigt's averages, an upper bound. Neighbours are counted within 0.4 Å of the sum of their covalent radii but not across four-membered rings, and their means are over the atoms other than hydrogen. The mean bond length averages each kind of bond's median, and leaves out bonds to hydrogen. The formation energy is from the elements' crystals and molecules, whose runs had their own cutoff and k-meshes, with no correction. The electrons' responses are plain r²SCAN's. The spectrum is of independent electrons on a finer mesh, with the empty bands raised by HSE06's shift. The index is at 633 nm, from ε∞ in a finite field, with that spectrum's dispersion. A defect's absorption can pull a cell's index below √ε∞.", "check_against_measurements": {"summary": "Against measurements on deposited films, at their measured densities, this method's mean error, and its root-mean-square error in a change, were: Young's modulus 15% high and 31% (9 cases, and 4 with no value); index 31% high and 76% (10 cases, and 7 with no value); dielectric constant κ 4% low and 23% (13 cases, and 1 with no value). Over amorphous materials of all sorts, they were 1% high and 2% for 50 bond lengths, and 1% high and 13% for 53 coordination numbers. The index did no better than predicting no change. No formation energy or thermal conductivity was compared.", "properties": {"Young's modulus": {"bar": "missed, with an error in a change of 31%, against a bar of 22% and 143% for predicting no change", "least_change_taken_as_resolved": "37%"}, "dielectric constant κ": {"bar": "missed, with an error in a change of 23%, against a bar of 15% and 40% for predicting no change", "least_change_taken_as_resolved": "27%"}, "mean bond length": {"bar": "missed, with an error in a change of 2.7% among films, against a bar of 2% and 22% for predicting no change", "least_change_taken_as_resolved": "4%"}, "mean coordination number": {"bar": "missed, with an error in a change of 13% (15% among films), against a bar of 10% and 69% for predicting no change", "least_change_taken_as_resolved": "17%"}}, "failed": {"refractive index": "an error in a change of 76%, against a bar of 3.5% and 18% for predicting no change"}}, "atoms_in_the_cell": {"H": 19, "N": 15, "Si": 80}, "density_g_per_cm3": 2.475, "youngs_modulus_gpa": 117.45, "mean_coordination": 3.926, "mean_bond_length_angstrom": 2.189, "formation_energy_ev_per_atom": -0.012, "pressure_gpa": 4.413, "bulk_modulus_gpa": 84.146, "shear_modulus_gpa": 46.336, "failures": [], "structure_from_the_learned_potential": {"cubic_cell_side_angstrom": 11.843, "positions_angstrom": {"H": [[7.528, 6.823, 6.901], [10.614, 3.647, 7.112], [9.948, 0.356, 11.477], [0.5, 3.397, 5.472], [5.668, 5.817, 8.044], [9.952, 8.713, 8.333], [10.471, 6.742, 0.46], [11.24, 1.24, 9.681], [7.441, 4.123, 8.81], [9.147, 3.955, 1.406], [2.148, 5.394, 5.71], [11.161, 3.93, 0.286], [9.549, 3.305, 3.28], [0.139, 2.309, 3.352], [1.098, 3.543, 0.605], [0.666, 8.515, 1.086], [10.794, 5.094, 2.06], [0.464, 5.797, 0.116], [10.058, 2.013, 1.322]], "N": [[4.571, 6.34, 10.374], [7.331, 6.469, 9.945], [2.807, 6.304, 8.093], [9.934, 7.416, 6.082], [0.13, 5.946, 7.23], [2.387, 3.485, 3.635], [0.174, 8.434, 0.204], [1.783, 3.763, 7.687], [2.044, 7.387, 10.581], [1.783, 1.971, 9.778], [9.107, 4.666, 10.811], [2.301, 4.64, 10.33], [9.415, 5.616, 8.181], [11.219, 6.948, 9.822], [11.533, 4.145, 9.494]], "Si": [[6.273, 11.836, 10.692], [7.837, 3.095, 5.676], [0.47, 7.012, 11.146], [10.102, 0.278, 3.846], [5.104, 5.456, 5.009], [1.144, 1.02, 5.863], [10.513, 3.664, 10.838], [5.132, 3.027, 2.17], [7.274, 1.784, 11.745], [2.955, 6.155, 9.813], [2.529, 10.493, 0.322], [0.881, 9.133, 7.048], [10.196, 11.224, 7.811], [9.404, 1.616, 10.883], [11.061, 5.645, 8.676], [0.697, 0.658, 10.1], [4.527, 2.027, 5.564], [10.752, 0.776, 6.004], [4.32, 0.109, 0.107], [1.746, 5.35, 7.119], [6.782, 1.222, 4.755], [3.991, 2.422, 0.252], [5.805, 6.708, 9.215], [9.318, 2.008, 2.607], [3.346, 2.005, 3.517], [0.404, 10.333, 9.039], [6.678, 9.576, 10.944], [6.262, 4.919, 1.147], [9.271, 8.638, 5.037], [5.881, 8.953, 8.886], [2.87, 7.876, 7.286], [8.92, 1.176, 8.677], [5.494, 8.715, 0.93], [8.598, 10.305, 6.397], [8.286, 5.17, 9.405], [5.776, 3.44, 11.059], [9.642, 2.547, 6.961], [2.088, 10.788, 6.045], [7.253, 9.821, 2.292], [2.587, 2.412, 6.934], [10.155, 8.342, 9.751], [8.156, 7.783, 10.771], [3.489, 9.334, 2.078], [7.25, 8.112, 3.877], [8.054, 11.177, 4.308], [5.249, 2.96, 8.819], [5.409, 9.087, 4.955], [6.599, 1.066, 8.648], [6.416, 9.893, 6.865], [2.082, 0.037, 3.879], [0.281, 7.265, 3.86], [8.856, 6.202, 6.631], [0.689, 3.529, 4.006], [2.149, 9.112, 10.352], [3.303, 1.533, 8.924], [11.633, 7.305, 6.171], [0.106, 11.217, 2.766], [6.878, 5.852, 3.437], [3.552, 11.418, 7.72], [3.133, 5.872, 1.581], [8.446, 4.95, 0.57], [0.45, 11.529, 0.419], [5.731, 3.764, 6.561], [8.758, 4.973, 4.612], [2.513, 7.488, 3.18], [10.995, 5.25, 3.512], [10.916, 9.704, 11.603], [2.388, 4.118, 0.168], [3.717, 9.419, 8.744], [4.246, 10.78, 3.749], [5.593, 0.224, 6.772], [3.848, 7.43, 5.195], [1.337, 3.592, 9.343], [10.885, 9.173, 3.358], [7.0, 1.681, 2.273], [5.666, 11.615, 2.078], [9.394, 9.302, 1.547], [4.927, 6.557, 0.254], [9.118, 7.104, 0.932], [3.767, 4.535, 3.353]]}}, "structure_relaxed_by_dft": {"cubic_cell_side_angstrom": 11.843, "positions_angstrom": {"H": [[7.517, 6.815, 6.881], [10.742, 3.717, 7.078], [9.977, 0.386, 11.493], [0.395, 3.112, 5.318], [5.567, 5.902, 7.963], [10.121, 8.712, 8.338], [10.423, 6.711, 0.47], [11.231, 1.305, 9.645], [7.381, 4.133, 8.779], [9.124, 4.026, 1.391], [2.116, 5.403, 5.686], [11.119, 4.0, 0.309], [9.58, 3.386, 3.189], [0.161, 2.344, 3.049], [1.042, 3.547, 0.584], [0.71, 8.508, 1.108], [10.808, 5.158, 2.035], [0.443, 5.744, 0.154], [10.036, 1.945, 1.361]], "N": [[4.544, 6.362, 10.353], [7.285, 6.488, 9.866], [2.788, 6.289, 8.083], [9.959, 7.433, 6.105], [0.13, 5.971, 7.257], [2.411, 3.461, 3.661], [0.165, 8.396, 0.257], [1.761, 3.737, 7.673], [1.996, 7.349, 10.585], [1.771, 1.974, 9.774], [9.056, 4.677, 10.785], [2.286, 4.627, 10.327], [9.397, 5.61, 8.164], [11.173, 6.921, 9.868], [11.513, 4.144, 9.509]], "Si": [[6.265, 11.829, 10.715], [7.984, 3.122, 5.732], [0.434, 6.967, 11.189], [10.155, 0.356, 3.96], [5.131, 5.383, 4.99], [1.325, 0.979, 5.822], [10.483, 3.698, 10.86], [5.101, 2.993, 2.167], [7.289, 1.743, 11.812], [2.929, 6.144, 9.805], [2.505, 10.46, 0.31], [0.959, 9.211, 6.911], [10.19, 11.245, 7.892], [9.405, 1.642, 10.925], [11.04, 5.652, 8.692], [0.666, 0.682, 10.084], [4.681, 1.998, 5.501], [10.922, 0.751, 6.106], [4.303, 0.098, 0.15], [1.729, 5.33, 7.109], [6.901, 1.31, 4.749], [3.897, 2.381, 0.303], [5.743, 6.749, 9.164], [9.318, 2.033, 2.666], [3.366, 1.96, 3.509], [0.467, 10.382, 8.937], [6.612, 9.566, 10.989], [6.235, 4.973, 1.12], [9.289, 8.67, 5.08], [5.78, 9.015, 8.915], [2.883, 7.843, 7.236], [8.947, 1.248, 8.705], [5.489, 8.715, 1.024], [8.61, 10.28, 6.495], [8.243, 5.175, 9.37], [5.716, 3.358, 11.147], [9.809, 2.578, 7.007], [2.383, 10.689, 5.796], [7.219, 9.865, 2.439], [2.716, 2.456, 6.914], [10.13, 8.33, 9.761], [8.105, 7.81, 10.695], [3.454, 9.361, 2.127], [7.326, 8.068, 3.869], [8.131, 11.205, 4.41], [5.272, 3.009, 8.836], [5.486, 8.999, 4.969], [6.612, 1.096, 8.672], [6.417, 9.874, 6.893], [1.956, 0.148, 3.75], [0.302, 7.262, 3.901], [8.862, 6.215, 6.612], [0.689, 3.458, 3.899], [2.053, 9.073, 10.351], [3.334, 1.559, 8.985], [11.655, 7.347, 6.212], [0.008, 11.207, 2.743], [6.9, 5.814, 3.435], [3.493, 11.489, 7.728], [3.131, 5.87, 1.563], [8.405, 4.989, 0.544], [0.408, 11.488, 0.377], [5.821, 3.735, 6.557], [8.812, 4.979, 4.595], [2.508, 7.479, 3.178], [11.031, 5.244, 3.497], [10.871, 9.639, 11.648], [2.349, 4.111, 0.169], [3.604, 9.437, 8.706], [4.213, 10.721, 3.906], [5.57, 0.188, 6.844], [3.888, 7.364, 5.164], [1.313, 3.589, 9.332], [10.86, 9.135, 3.355], [6.974, 1.683, 2.321], [5.584, 11.641, 2.177], [9.319, 9.283, 1.589], [4.902, 6.608, 0.228], [9.059, 7.136, 0.862], [3.771, 4.51, 3.325]]}}, "run_times": ["melt and quenches on learned NEPs in LAMMPS, and an anneal on PET-MAD-S 1.6, 6 runs (113 to 114 atoms): 5,724 to 7,188 s each on 4 vCPUs (AMD EPYC).", "r²SCAN+rVV10 relaxation in VASP, 6 runs (113 to 114 atoms): 488 to 1,076 s each on 16 vCPUs (AMD EPYC, Intel Xeon).", "r²SCAN response to a field in VASP, with no result, 2 runs: 124 to 162 s each on 16 vCPUs (AMD EPYC).", "r²SCAN+rVV10 elastic constants in VASP, 6 runs (113 to 114 atoms): 1,328 to 3,976 s each on 16 vCPUs (AMD EPYC).", "HSE06 levels in VASP, 4 runs (113 to 114 atoms): 105 to 191 s each on 16 vCPUs (AMD EPYC).", "r²SCAN optical spectrum in VASP, 4 runs (113 to 114 atoms): 715 to 962 s each on 16 vCPUs (AMD EPYC).", "r²SCAN response to a field in VASP, 2 runs (113 to 114 atoms): 2,896 to 3,260 s each on 16 vCPUs (AMD EPYC).", "r²SCAN+rVV10 force constants in VASP, 2 runs (113 to 114 atoms): 621 to 831 s each on 16 vCPUs (AMD EPYC, Intel Xeon)."]}